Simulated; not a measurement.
{"material": "Sn(100) on TaN(10−10) (tungsten carbide structure)", "family": "metal films on conducting carbides and nitrides", "design": {"metal": "Sn(100)", "substrate": "theta-TaN(10-10)"}, "interface": "Sn(100) on TaN(10−10) (tungsten carbide structure)", "metal_structure": "β-tin", "model": "A clean film on a clean face, at 0 K. It is strained to a common cell with at least six of its atoms to a layer, and never to a smaller one or a multiple of that, even where the two lattices match, so it usually meets the face at many different sites. The work of adhesion is the work to part them, or twice the metal's surface energy if that is less. The contact angle follows from it by the Young–Dupré equation.", "method": "r²SCAN+rVV10 with PAW at 450 eV, in the DFT code. The learned potential PET-MAD searched for the face's reconstruction and the film's placing, and DFT relaxed the lowest that it found, with the ceramic's lower half held and the film's outer layers rigid. There is no dipole correction. Each material's crystal and surface energy, and an insulator's band edges, were calculated once beforehand, and aren't among this design's timed runs.", "check_against_measurements": {"summary": "The work of adhesion was compared with published wetting, mostly read at second hand (Samsonov 1980, Xiao 1996, Nicholas 1998, Frage 2002, and others). Nearly all is of liquid drops, whose works were divided by 0.78, the median ratio of the liquids' measured tensions to the calculated surface energies. Only six pairs on these crystals were scored, too few for a verdict. Changes between Ag, Cu, Co and Ni on TiN were 0.89 J/m² off, against 1.68 for predicting none. The one change of substrate was 2.7 J/m² off, against a single doubtful angle for Co on ZrN, so the least change is supported only for a change of metal. On TiN and TiC, Ag, Cu, Co and Sn came out 0.5 to 1.2 J/m² too high. Pairs that reacted in the laboratory or were disputed were left out, though some are allowed here, such as Co on TiC. The angle was not scored, and the height is unchecked. Those six are all on the rock salt structure. Two that were found later, Cu on Mo₂C and Ag on Ti₂SnC, were missed by 0.1 and 0.2 J/m². The second was calculated to wet fully, so its value is just twice silver's surface energy. The other structures are unchecked, as are films of Sb, Bi and compounds.", "properties": {"work of adhesion": {"bar": "missed, with an error in a change of 1.30 J/m² where at most 0.45 was allowed, on 4 independent changes where 8 were needed", "least_change_taken_as_resolved": "1.5 J/m²"}}}, "caution": "Some of these results are doubtful; see the notes after them.", "work_of_adhesion_J_per_m2": 0.96, "work_to_part_J_per_m2": 0.96, "work_to_part_before_sides_relax_J_per_m2": 1.34, "work_to_part_by_PET_MAD_J_per_m2": 0.46, "given_back_as_sides_relax_J_per_m2": {"film": 0.24, "ceramic": 0.14}, "contact_angle_degrees": 52, "metal_surface_energy_J_per_m2": 0.59, "ceramic_surface_energy_mean_of_both_faces_J_per_m2": 2.44, "first_layer_above_highest_ceramic_atom_angstrom": 2.36, "first_layer_to_nearest_ceramic_atom": {"Sn–Ta": {"least_angstrom": 3.44, "mean_angstrom": 3.53, "film_atoms": 8, "film_atoms_near_the_least": 8, "near_means_within_angstrom": 0.35}, "Sn–N": {"least_angstrom": 2.34, "mean_angstrom": 2.4, "film_atoms": 8, "film_atoms_near_the_least": 8, "near_means_within_angstrom": 0.35}}, "in_the_top_angstrom_of_a_cell_of_the_bare_face": "1 N and 1 Ta", "area_angstrom2": 75.9, "film_principal_strains": [0.0366, -0.0106], "angle_as_laid_between_film_shortest_in_plane_bond_and_face_shortest_repeat_degrees": 45.5, "k_mesh": [4, 2, 1], "crystals": ["TaN is indexed in P-6m2, with a = 2.930 Å, c = 2.880 Å, as DFT relaxed it. It started from the Crystallography Open Database's entry 1538016, which PET-MAD relaxed first."], "structure_relaxed_by_PET_MAD": {"cell_angstrom": [[-2.93, -5.76, 0.0], [11.719, -2.88, 0.0], [0.0, 0.0, 30.907]], "elements": ["Ta", "Ta", "Ta", "Ta", "Ta", "Ta", "Ta", "Ta", "Ta", "N", "N", "N", "N", "N", "N", "N", "N", "N", "Ta", "Ta", "Ta", "Ta", "Ta", "Ta", "Ta", "Ta", "Ta", "N", "N", "N", "N", "N", "N", "N", "N", "N", "Ta", "Ta", "Ta", "Ta", "Ta", "Ta", "Ta", "Ta", "Ta", "N", "N", "N", "N", "N", "N", "N", "N", "N", "Ta", "Ta", "Ta", "Ta", "Ta", "Ta", "Ta", "Ta", "Ta", "N", "N", "N", "N", "N", "N", "N", "N", "N", "Sn", "Sn", "Sn", "Sn", "Sn", "Sn", "Sn", "Sn", "Sn", "Sn", "Sn", "Sn", "Sn", "Sn", "Sn", "Sn", "Sn", "Sn", "Sn", "Sn", "Sn", "Sn", "Sn", "Sn", "Sn", "Sn", "Sn", "Sn", "Sn", "Sn", "Sn", "Sn"], "positions_angstrom": [[7.301, -7.217, 5.958], [4.371, -7.217, 5.958], [4.371, -1.457, 5.958], [1.441, -1.457, 5.958], [7.301, -4.337, 5.958], [4.371, -4.337, 5.958], [1.441, -4.337, 5.958], [-1.488, -4.337, 5.958], [10.231, -4.337, 5.958], [8.764, -5.778, 5.5], [5.835, -5.778, 5.5], [2.905, -5.778, 5.5], [-0.025, -5.778, 5.5], [8.764, -2.898, 5.5], [5.835, -2.898, 5.5], [2.905, -2.898, 5.5], [-0.025, -2.898, 5.5], [11.694, -2.898, 5.5], [8.79, -5.761, 8.303], [5.86, -5.761, 8.303], [2.93, -5.761, 8.303], [0.0, -5.761, 8.303], [8.79, -2.881, 8.303], [5.86, -2.881, 8.303], [2.93, -2.881, 8.303], [0.0, -2.881, 8.303], [0.0, -0.001, 8.303], [7.325, -4.32, 9.175], [4.395, -4.32, 9.175], [1.465, -4.32, 9.175], [-1.465, -4.32, 9.175], [4.395, -7.2, 9.175], [4.395, -1.44, 9.175], [1.465, -1.44, 9.175], [10.254, -4.32, 9.175], [7.325, -7.2, 9.175], [7.324, -5.763, 10.858], [4.395, -5.761, 10.863], [1.466, -5.759, 10.863], [-1.461, -5.757, 10.858], [7.323, -2.88, 10.859], [4.396, -2.88, 10.863], [1.469, -2.88, 10.858], [-1.464, -2.882, 10.853], [10.255, -2.878, 10.853], [8.785, -4.323, 11.681], [5.861, -4.324, 11.701], [2.932, -4.321, 11.703], [0.003, -4.319, 11.699], [5.86, -7.204, 11.7], [2.93, -7.202, 11.703], [2.931, -1.439, 11.7], [0.007, -1.44, 11.68], [8.791, -7.202, 11.694], [8.807, -5.753, 13.42], [5.864, -5.773, 13.429], [2.93, -5.76, 13.429], [-0.003, -5.748, 13.428], [8.804, -2.903, 13.42], [5.862, -2.885, 13.428], [2.928, -2.874, 13.428], [-0.014, -2.856, 13.418], [-0.017, -0.007, 13.421], [7.329, -4.338, 14.12], [4.406, -4.327, 14.132], [1.472, -4.311, 14.137], [-1.461, -4.308, 14.126], [4.388, -7.212, 14.137], [4.385, -1.438, 14.13], [1.461, -1.425, 14.115], [10.254, -4.32, 14.067], [7.322, -7.215, 14.128], [4.742, -10.327, 16.433], [10.34, -12.872, 16.451], [4.381, -13.563, 16.417], [12.981, -10.051, 16.472], [1.641, -10.114, 16.46], [7.327, -12.349, 16.394], [1.367, -13.053, 16.468], [9.886, -9.835, 16.444], [3.914, -7.555, 19.608], [8.97, -10.39, 19.565], [2.411, -10.38, 19.578], [7.529, -13.315, 19.568], [5.969, -9.84, 19.539], [11.122, -12.576, 19.604], [4.49, -12.671, 19.568], [12.644, -9.714, 19.612], [5.657, -10.451, 22.473], [10.784, -13.331, 22.473], [4.192, -13.331, 22.473], [12.249, -10.451, 22.473], [2.727, -9.731, 22.473], [7.854, -12.611, 22.473], [1.262, -12.611, 22.473], [9.319, -9.731, 22.473], [3.826, -7.571, 25.407], [8.953, -10.451, 25.407], [2.361, -10.451, 25.407], [7.488, -13.331, 25.407], [6.023, -9.731, 25.407], [11.15, -12.611, 25.407], [4.558, -12.611, 25.407], [12.615, -9.731, 25.407]]}, "structure_relaxed_by_DFT": {"cell_angstrom": [[-2.93, -5.76, 0.0], [11.719, -2.88, 0.0], [0.0, 0.0, 30.907]], "elements": ["Ta", "Ta", "Ta", "Ta", "Ta", "Ta", "Ta", "Ta", "Ta", "N", "N", "N", "N", "N", "N", "N", "N", "N", "Ta", "Ta", "Ta", "Ta", "Ta", "Ta", "Ta", "Ta", "Ta", "N", "N", "N", "N", "N", "N", "N", "N", "N", "Ta", "Ta", "Ta", "Ta", "Ta", "Ta", "Ta", "Ta", "Ta", "N", "N", "N", "N", "N", "N", "N", "N", "N", "Ta", "Ta", "Ta", "Ta", "Ta", "Ta", "Ta", "Ta", "Ta", "N", "N", "N", "N", "N", "N", "N", "N", "N", "Sn", "Sn", "Sn", "Sn", "Sn", "Sn", "Sn", "Sn", "Sn", "Sn", "Sn", "Sn", "Sn", "Sn", "Sn", "Sn", "Sn", "Sn", "Sn", "Sn", "Sn", "Sn", "Sn", "Sn", "Sn", "Sn", "Sn", "Sn", "Sn", "Sn", "Sn", "Sn"], "positions_angstrom": [[7.301, -7.217, 5.958], [4.371, -7.217, 5.958], [4.371, -1.457, 5.958], [1.441, -1.457, 5.958], [7.301, -4.337, 5.958], [4.371, -4.337, 5.958], [1.441, -4.337, 5.958], [-1.488, -4.337, 5.958], [10.231, -4.337, 5.958], [8.764, -5.778, 5.5], [5.835, -5.778, 5.5], [2.905, -5.778, 5.5], [-0.025, -5.778, 5.5], [8.764, -2.898, 5.5], [5.835, -2.898, 5.5], [2.905, -2.898, 5.5], [-0.025, -2.898, 5.5], [11.694, -2.898, 5.5], [8.79, -5.761, 8.303], [5.86, -5.761, 8.303], [2.93, -5.761, 8.303], [0.0, -5.761, 8.303], [8.79, -2.881, 8.303], [5.86, -2.881, 8.303], [2.93, -2.881, 8.303], [0.0, -2.881, 8.303], [0.0, -0.001, 8.303], [7.325, -4.32, 9.175], [4.395, -4.32, 9.175], [1.465, -4.32, 9.175], [-1.465, -4.32, 9.175], [4.395, -7.2, 9.175], [4.395, -1.44, 9.175], [1.465, -1.44, 9.175], [10.254, -4.32, 9.175], [7.325, -7.2, 9.175], [7.325, -5.763, 10.855], [4.397, -5.762, 10.858], [1.467, -5.76, 10.858], [-1.461, -5.758, 10.855], [7.324, -2.882, 10.854], [4.397, -2.881, 10.858], [1.469, -2.88, 10.855], [-1.462, -2.881, 10.851], [10.256, -2.88, 10.85], [8.788, -4.323, 11.691], [5.863, -4.324, 11.708], [2.933, -4.32, 11.711], [0.004, -4.319, 11.708], [5.86, -7.203, 11.707], [2.931, -7.202, 11.711], [2.932, -1.438, 11.708], [0.006, -1.439, 11.691], [8.792, -7.201, 11.706], [8.804, -5.755, 13.405], [5.871, -5.769, 13.41], [2.933, -5.762, 13.409], [-0.004, -5.756, 13.409], [8.804, -2.9, 13.402], [5.867, -2.889, 13.406], [2.93, -2.875, 13.407], [-0.008, -2.862, 13.403], [-0.01, -0.009, 13.404], [7.338, -4.334, 14.093], [4.412, -4.324, 14.103], [1.48, -4.318, 14.108], [-1.455, -4.307, 14.107], [4.387, -7.206, 14.106], [4.384, -1.441, 14.104], [1.46, -1.43, 14.091], [10.258, -4.322, 14.024], [7.321, -7.219, 14.107], [4.851, -10.349, 16.479], [10.378, -12.877, 16.441], [4.349, -13.562, 16.449], [12.948, -10.053, 16.493], [1.709, -10.131, 16.483], [7.365, -12.422, 16.434], [1.346, -13.058, 16.445], [9.845, -9.825, 16.496], [3.746, -7.798, 19.558], [8.881, -10.547, 19.458], [2.246, -10.581, 19.545], [7.395, -13.468, 19.482], [6.071, -9.676, 19.418], [11.208, -12.401, 19.556], [4.552, -12.476, 19.468], [12.748, -9.466, 19.567], [5.649, -10.447, 22.393], [10.777, -13.327, 22.393], [4.184, -13.327, 22.393], [12.242, -10.447, 22.393], [2.72, -9.727, 22.393], [7.847, -12.607, 22.393], [1.255, -12.607, 22.393], [9.312, -9.727, 22.393], [3.818, -7.567, 25.327], [8.945, -10.447, 25.327], [2.353, -10.447, 25.327], [7.48, -13.327, 25.327], [6.016, -9.727, 25.327], [11.143, -12.607, 25.327], [4.551, -12.607, 25.327], [12.608, -9.727, 25.327]]}, "notes_on_the_results": {"warnings": ["The first layer's atoms have moved sideways against one another by 0.7 Å in rms, so that layer has turned or rearranged under the rest of the film, and the results are for that structure. In PET-MAD this placing takes 0.46 J/m² to part, against a median of 0.46 for all 16."]}, "run_times": ["search of a film's placings with PET-MAD (104 atoms): 73 s on 16 vCPUs (AMD EPYC).", "r²SCAN+rVV10 relaxation of a slab, 5 runs (32 to 104 atoms): 37 to 298 s each on 16 vCPUs (AMD EPYC, Intel Xeon)."]}